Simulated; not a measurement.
{"formula": "MgPt3In2", "space_group": "P2/m", "property": "Bader charges", "method": {"name": "r²SCAN, with Bader's analysis of the density", "program": "our DFT code", "known_error": "In our tests on over 100 crystals, our DFT code's and VASP's mean charges of an element differed by 0.01 e in the median, and by about 0.3 e at most, in perchlorates, where our DFT code's match a calculation with all the electrons."}, "notes": ["Sites are numbered by element in the order of the structure's list, and are given only where an element's atoms differ by 0.05 e or more.", "A Bader charge is not an oxidation state: in a salt it's usually smaller, and in an alloy it also counts how the atoms share the space.", "Our own script averages the atoms' charges, and gives any maximum of the density on a bond between two like atoms of a non-metal or metalloid to those atoms.", "Electrons between the atoms, as in an electride, count as an atom's unless the density has a maximum there.", "The values leave out spin–orbit coupling."], "values": {"mean_charges_e": {"Mg": 1.64, "Pt": -1.1, "In": 0.84}, "charges_of_unlike_sites_e": {"Pt1": -1.04, "Pt2": -1.14, "In1": 0.86, "In2": 0.9, "In3": 0.79}, "mean_basin_volumes_Å3": {"Mg": 5.3, "Pt": 22.4, "In": 14.8}}, "structure": {"cell": {"a": 4.853, "b": 5.886, "c": 7.574, "beta": 109.47}, "sites": [["Mg", "2m", 0.1236, 0, 0.3378], ["Pt", "2i", 0, 0.249, 0], ["Pt", "4o", 0.3877, 0.2474, 0.6656], ["In", "1d", 0.5, 0, 0], ["In", "1e", 0.5, 0.5, 0], ["In", "2n", 0.1216, 0.5, 0.3358]], "relaxed_in": "r²SCAN", "starting_structure": "a calculated one from the Alexandria database"}, "ground_state": {"method": "r²SCAN", "program": "our DFT code", "energy_above_hull_meV_per_atom": 72, "magnetic_order": "none"}, "run_times": {"this_property": ["Our DFT code, r²SCAN single point with Bader charges (12 atoms, 420 k-points): 14 s on 16 vCPUs (AMD EPYC)."]}}